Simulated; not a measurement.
{"formula": "Cu2HgGeS4", "space_group": "I-42m", "property": "pair of antisites", "of": {"defect": "Cu and Hg on each other's sites", "charge": 0}, "method": {"name": "r²SCAN supercell, relaxed in a fixed cell", "program": "dft", "known_error": "It wasn't checked against measurement; in seven tests a larger cell changed it by up to 0.34 eV, and may change it by more where the two atoms aren't neighbours or leave their sites."}, "notes": ["Two nearby atoms of unlike elements, from among Cu, Ge and Hg, were exchanged in a supercell of 64 atoms that repeats every 11.0 Å, and all atoms were relaxed in the fixed cell.", "Only the neutral defect was calculated, though in a crystal with a gap a charged one may cost less.", "The values leave out spin–orbit coupling.", "The remaining notes are on the crystal's structure and ground state.", "The ground state's two gaps alone don't show whether spin–orbit coupling has inverted the bands.", "r²SCAN puts Cu's and Ag's filled d levels too high, so such a compound's gap is typically 0.6 to 1.1 eV too narrow, and can close."], "values": {"energy_to_exchange_two_nearby_atoms_eV": 0.34}, "structure": {"cell": {"a": 5.507, "c": 10.492}, "sites": [["Cu", "4d", 0, 0.5, 0.25], ["Hg", "2a", 0, 0, 0], ["Ge", "2b", 0, 0, 0.5], ["S", "8i", 0.2251, 0.2251, 0.365]], "relaxed_in": "r²SCAN", "starting_structure": "a measured one from the Crystallography Open Database"}, "ground_state": {"method": "r²SCAN", "program": "dft", "energy_above_hull_meV_per_atom": 0, "magnetic_order": "none"}, "notes_on_the_results": {"notes": ["The cheapest pair is Cu–Hg (3.80 Å), whose exchange takes 0.34 eV.", "The mean distance to the atoms that were nearest to each site goes from 2.30 to 2.55 Å with Hg on Cu's site (4 S) and from 2.57 to 2.34 Å with Cu on Hg's site (4 S).", "The crystal's gap in r²SCAN is 0.31 eV, and the swap leaves no level deep in it, and no free electrons or holes.", "A learned potential (PET-OMat) gave DFT its first guess, and found no other low minimum by pushing the atoms around this pair, leaving aside any in which it goes back. Further pairs were relaxed only with that potential, which puts Ge–Hg (3.89 Å) and Cu–Ge (3.80 Å) higher, though it can misrank them."]}, "run_times": {"this_property": ["The learned potential PET-OMat, relaxations of a supercell with an antisite pair (64 atoms, 3 defect positions): 28 s on 16 vCPUs (AMD EPYC).", "r²SCAN relaxation in a fixed cell, 2 runs (64 atoms, 2×2×2 k-mesh): 33 s (4 steps) and 46 s (5 steps) on 16 vCPUs (AMD EPYC).", "r²SCAN single point, 3 runs (64 atoms): from 45 s (2×2×2 k-mesh, spin-polarised) to 2.0 min (32 k-points) on 16 vCPUs, summing to 3.7 min.", "r²SCAN single point (8 atoms, 4×4×4 k-mesh): 5 s on 4 vCPUs (AMD EPYC).", "Together these used 88 vCPU-minutes.", "Its runs, timed or not, include those on the perfect crystal."]}}